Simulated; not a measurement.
{"formula": "Ba2AgAu4Sn3", "space_group": "P-4m2", "property": "Mössbauer parameters", "of": {"nucleus": "197Au"}, "method": {"name": "r²SCAN", "program": "dft", "known_error": "Those of linear gold(I) were 11 to 38% too small, and those of square-planar gold(III) up to 1.9 mm/s off, most of all where the measured one is near zero."}, "notes": ["Spin–orbit coupling is left out, which can move the gradients at and beside Au and Sn. In our tests it moved some heavy elements' by next to nothing, and Bi's in Bi₂Se₃ by over half.", "The line was fitted to shifts from −1.47 to +2.45 mm/s, so one outside that range may be further off."], "structure": {"cell": {"a": 4.853, "c": 10.961}, "sites": [["Ba", "2g", 0, 0.5, 0.25], ["Ag", "1a", 0, 0, 0], ["Au", "1c", 0.5, 0.5, 0.5], ["Au", "1d", 0, 0, 0.5], ["Au", "2g", 0, 0.5, 0.8743], ["Sn", "1b", 0.5, 0.5, 0], ["Sn", "2g", 0, 0.5, 0.6251]], "relaxed_in": "r²SCAN", "starting_structure": "a calculated one from the Alexandria database"}, "values": {"sites": {"Au1": {"isomer_shift_mm_per_s": null, "quadrupole_splitting_mm_per_s": -0.09, "Vzz_1e21_V_per_m2": -0.86, "asymmetry": 0, "Vzz_axis": "along c"}, "Au2": {"isomer_shift_mm_per_s": null, "quadrupole_splitting_mm_per_s": -0.42, "Vzz_1e21_V_per_m2": -3.96, "asymmetry": 0, "Vzz_axis": "along c"}, "Au3": {"isomer_shift_mm_per_s": null, "quadrupole_splitting_mm_per_s": 1.89, "Vzz_1e21_V_per_m2": 17.4, "asymmetry": 0.37, "Vzz_axis": "at right angles to c"}}}, "ground_state": {"method": "r²SCAN", "program": "dft", "energy_above_hull_meV_per_atom": 4, "magnetic_order": "none"}, "notes_on_the_results": {"notes": ["The parameters are for atoms at rest. Velocities are for the γ ray of 77.3 keV. The splitting has the sign of eQVzz, for the ground level's tabulated quadrupole moment Q of +547 mb (Stone, IAEA, INDC(NDS)-0833, 2021). A site's number counts its element's sites in the structure's order.", "At Au1 the isomer shift comes out as +3.10 mm/s.", "At Au2 the isomer shift comes out as +2.96 mm/s.", "At Au3 the isomer shift comes out as +3.66 mm/s.", "By Löwdin's projections in the DFT code, Au1's d orbitals hold 9.66 electrons, and dxy + dx²−y² − (dxz + dyz)/2 − dz² is 0.00, with z along the axis of Vzz; Au2's d orbitals hold 9.66 electrons, and dxy + dx²−y² − (dxz + dyz)/2 − dz² is +0.01, with z along the axis of Vzz; Au3's d orbitals hold 9.67 electrons, and dxy + dx²−y² − (dxz + dyz)/2 − dz² is −0.05, with z along the axis of Vzz. These counts move charge from anions to cations, so they compare only between sites with like neighbours, and to about 0.03 electron. A positive imbalance makes Vzz more positive, but uneven p orbitals, which aren't counted, often outweigh it.", "The isomer shift is against a source in Pt, from the density at the nucleus by a straight line that is fitted to the measured shifts of 12 sites. It misses those by nearly a fifth of their range, so the shift isn't given as a value."]}, "run_times": {"this_property": ["r²SCAN single point with electric field gradients (10 atoms, 1,568 k-points): 3.8 min on 4 vCPUs (Intel Xeon).", "r²SCAN single point with electric field gradients on a coarser k-mesh as a check (10 atoms, 726 k-points): 1.8 min on 4 vCPUs (Intel Xeon).", "r²SCAN single point (10 atoms, 384 k-points): 63 s on 4 vCPUs (AMD EPYC).", "Together these used 27 vCPU-minutes."]}}